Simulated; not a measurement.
{"formula": "SrCa5Se6", "space_group": "C2/m", "property": "band gap under pressure", "method": {"name": "r²SCAN+rVV10, from cells of slightly less and more volume with the shape and atoms relaxed, at 0 K", "program": "dft", "known_error": "In our tests of r²SCAN on nine mostly stiff crystals without moments, the gap's dE/d ln V was on average 1.0 eV from the measured one and its dE/dP 7 meV per GPa, though a soft crystal's error per GPa can be many times that."}, "notes": ["The remaining notes are on the crystal's structure and ground state.", "The gap in r²SCAN+rVV10 is typically 20 to 30% too narrow, by our tests."], "values": {"gap_slope_with_pressure_meV_per_GPa": -44.9, "gap_slope_with_log_volume_eV": 2.35, "least_direct_gap_slope_with_log_volume_eV": 1.24, "hydrostatic_bulk_modulus_GPa": 52.4}, "structure": {"cell": {"a": 7.308, "b": 12.658, "c": 7.307, "beta": 109.48}, "sites": [["Sr", "2a", 0, 0, 0], ["Ca", "2d", 0, 0.5, 0.5], ["Ca", "4g", 0, 0.333, 0], ["Ca", "4h", 0, 0.1658, 0.5], ["Se", "4i", 0.256, 0, 0.7452], ["Se", "8j", 0.2447, 0.3295, 0.7458]], "relaxed_in": "r²SCAN+rVV10", "starting_structure": "a calculated one from the Alexandria database"}, "ground_state": {"method": "r²SCAN+rVV10", "program": "dft", "energy_above_hull_meV_per_atom": 8, "band_gap_eV": 2.47, "magnetic_order": "none"}, "notes_on_the_results": {"notes": ["With 2% less and more volume (steps of 0.02 in ln V), and the shape and atoms relaxed, the pressure changes by +1.09 and −1.01 GPa, which is a bulk modulus of 52.4 GPa. Each 1% of volume changes a by 0.33%, b by 0.34% and c by 0.33%, and the angles too.", "The r²SCAN+rVV10 gap changes by −48 meV when squeezed and by +46 meV when stretched, so dE/d ln V is 2.35 eV and dE/dP is −44.9 meV per GPa.", "The least direct gap changes by −28 meV when squeezed and by +22 meV when stretched, so its dE/d ln V is 1.24 eV and its dE/dP is −23.7 meV per GPa."]}, "run_times": {"this_property": ["r²SCAN+rVV10 relaxation in a fixed cell, 7 runs (12 atoms, 5×5×5 k-mesh): from 12 s (1 step) to 20 s (3 steps) on 16 vCPUs (AMD EPYC), summing to 1.7 min.", "r²SCAN+rVV10 single point with band energies (12 atoms, 32 k-points, bands at 58 k-points): 12 s on 16 vCPUs (AMD EPYC).", "r²SCAN+rVV10 single point with band energies, 2 runs (12 atoms, bands at 26 k-points): 17 s (3×3×3 k-mesh) and 18 s (36 k-points) on 4 vCPUs (AMD EPYC).", "Together these used 32 vCPU-minutes."]}}